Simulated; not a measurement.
{"material": "amorphous In₅₈Zn₃₇Ga₅ oxide", "family": "amorphous oxide semiconductors", "design": {"base": "In", "second": "Zn", "second_percent": 37, "third": "Ga", "third_percent": 5, "fourth": null, "fourth_percent": 0}, "nominal_atomic_percent": {"Ga": 2.16, "In": 25.05, "O": 56.8, "Zn": 15.98}, "method": "One cell of this glass, which learned potentials quenched from the melt and DFT then relaxed. One cell's values scatter about the glass's. Springs kept the hot anions from pairing. So fast a quench leaves more disorder than a real glass has, and the composition may really crystallise or unmix. VASP then calculated the cells in r²SCAN+rVV10 at one k-point, without spin. A cell counts as relaxed if no force is over 0.15 eV/Å. A learned potential proposes how the ions follow a strain or a field, and directions in which it slides are pinned. That can leave one cell's modulus a fifth too high. The moduli are Voigt's averages, an upper bound. Neighbours are counted within 1.32 times the cation's usual distance to its three nearest anions, and their means are over the cations. The mean bond length averages each kind of bond's median. The formation energy is from the elements' crystals and molecules, whose runs had their own cutoff and k-meshes, with no correction. The electrons' responses are plain r²SCAN's. ε∞ is from our DFT code, by perturbation theory on a 3×3×3 mesh, with the cells as VASP had relaxed them. The ions' part of κ is VASP's, with Born charges from a finite field at one k-point. The spectrum is VASP's, of independent electrons on a 3×3×3 mesh, with the empty bands raised by HSE06's shift. Tauc's line is fitted where α is 30,000 to 200,000 per cm, and no gap is given where it ends well below the cells' lowest transitions. The index is at 633 nm, from our DFT code's ε∞, with that spectrum's dispersion.", "check_against_measurements": {"summary": "Against measurements on dense films and bulk glasses of oxides and oxynitrides, this method's mean error, and its root-mean-square error in a change, were: density 1% low and 5% (45 cases); Young's modulus 18% low and 21% (29 cases); index 1% high and 3% (34 cases); dielectric constant κ 3% low and 37% (76 cases); Tauc gap 13% low and 23% (31 cases, and 1 with no value). Over amorphous materials of all sorts, they were 1% high and 2% for 50 bond lengths, and 1% high and 13% for 53 coordination numbers. No formation energy or thermal conductivity was compared. Those cases had ε∞ from VASP's finite field at one k-point, so the index and κ with our DFT code's ε∞ haven't been compared with measurements.", "properties": {"density": {"bar": "met", "least_change_taken_as_resolved": "12%"}, "Young's modulus": {"bar": "missed, with an error in a change of 21% (23% among films), against a bar of 11% and 64% for predicting no change", "least_change_taken_as_resolved": "26%"}, "refractive index": {"bar": "missed, with an error in a change of 4.1% among films, against a bar of 3.5% and 19% for predicting no change", "least_change_taken_as_resolved": "7%"}, "dielectric constant κ": {"bar": "missed, with an error in a change of 37% (45% among films), against a bar of 15% and 90% for predicting no change", "least_change_taken_as_resolved": "57%"}, "mean bond length": {"bar": "missed, with an error in a change of 2.7% among films, against a bar of 2% and 22% for predicting no change", "least_change_taken_as_resolved": "4%"}, "mean coordination number": {"bar": "missed, with an error in a change of 13% (15% among films), against a bar of 10% and 69% for predicting no change", "least_change_taken_as_resolved": "17%"}}}, "atoms_in_the_cell": {"Ga": 2, "In": 26, "O": 58, "Zn": 16}, "density_g_per_cm3": 6.525, "youngs_modulus_gpa": 110.028, "mean_coordination": 5.136, "mean_bond_length_angstrom": 2.104, "formation_energy_ev_per_atom": -1.721, "static_dielectric_constant": 14.771, "refractive_index": 2.215, "bulk_modulus_gpa": 108.589, "shear_modulus_gpa": 41.329, "electronic_dielectric_constant": 4.529, "hse06_gap_between_levels_at_gamma_ev": 2.137, "failures": [], "structure_from_the_learned_potential": {"cubic_cell_side_angstrom": 10.935, "positions_angstrom": {"Ga": [[10.884, 4.084, 8.067], [0.982, 1.129, 3.019]], "In": [[1.481, 9.063, 5.917], [7.796, 7.757, 1.39], [8.71, 9.365, 6.914], [8.13, 6.379, 7.945], [2.237, 6.421, 3.723], [2.51, 3.822, 5.501], [5.313, 6.417, 9.731], [7.358, 9.642, 9.962], [3.255, 3.15, 9.129], [3.909, 0.215, 10.385], [3.126, 0.405, 5.151], [9.196, 1.856, 9.064], [0.776, 0.015, 8.742], [6.422, 2.055, 0.539], [5.84, 1.155, 7.672], [5.491, 2.159, 4.118], [10.417, 9.145, 3.5], [9.068, 2.06, 2.582], [5.55, 5.477, 6.061], [4.653, 8.084, 1.329], [2.545, 6.201, 8.007], [0.761, 2.304, 0.192], [4.98, 8.94, 7.554], [5.333, 5.125, 2.824], [10.694, 1.088, 5.945], [8.204, 3.362, 5.531]], "O": [[0.758, 7.703, 4.526], [6.291, 4.089, 4.537], [9.773, 0.232, 7.786], [8.253, 2.93, 0.801], [10.2, 5.765, 7.944], [0.106, 2.718, 2.175], [4.339, 6.089, 0.935], [0.505, 8.725, 1.659], [7.17, 1.977, 9.223], [7.15, 5.271, 9.675], [3.269, 9.452, 0.504], [6.23, 8.006, 10.739], [1.091, 7.554, 7.308], [10.276, 9.878, 5.494], [9.844, 2.882, 7.052], [7.217, 9.509, 5.36], [6.867, 10.089, 8.019], [4.332, 10.811, 8.354], [7.168, 1.151, 2.899], [1.336, 6.642, 10.183], [8.883, 7.685, 3.246], [3.441, 4.72, 3.642], [10.427, 0.762, 10.444], [6.02, 7.033, 7.647], [9.114, 1.587, 4.688], [3.756, 5.172, 9.339], [1.763, 4.011, 7.693], [0.591, 9.218, 9.761], [1.17, 5.671, 2.072], [9.33, 6.286, 0.861], [1.565, 0.074, 6.771], [10.457, 3.391, 9.716], [6.176, 8.746, 2.569], [3.738, 9.266, 5.846], [3.886, 2.258, 5.503], [2.15, 1.307, 9.599], [4.754, 0.126, 3.77], [5.202, 3.017, 2.145], [9.201, 4.119, 3.74], [2.231, 1.127, 1.624], [3.385, 8.09, 3.049], [4.938, 3.051, 7.886], [7.059, 5.755, 1.886], [5.967, 10.899, 0.313], [6.765, 1.64, 5.887], [7.34, 4.634, 6.979], [3.501, 5.643, 6.225], [8.58, 9.53, 0.635], [8.849, 8.237, 8.774], [1.24, 2.013, 4.685], [1.685, 10.392, 3.897], [2.327, 3.634, 0.158], [8.864, 7.256, 6.104], [4.539, 2.183, 10.608], [0.861, 5.06, 4.973], [10.316, 0.18, 2.535], [3.735, 7.869, 8.906], [5.784, 6.877, 4.51]], "Zn": [[6.054, 10.624, 2.303], [2.285, 8.372, 10.113], [7.648, 0.275, 4.718], [10.725, 6.495, 5.954], [2.243, 9.548, 2.229], [3.474, 2.651, 1.412], [4.889, 8.694, 4.288], [7.542, 7.694, 4.678], [6.525, 3.791, 8.614], [0.242, 4.32, 3.263], [8.79, 5.724, 2.891], [10.763, 7.533, 8.941], [2.505, 5.497, 0.447], [0.187, 6.909, 0.933], [10.44, 10.042, 0.561], [8.194, 4.809, 0.345]]}}, "structure_relaxed_by_dft": {"cubic_cell_side_angstrom": 10.907, "positions_angstrom": {"Ga": [[10.851, 4.079, 8.049], [0.984, 1.134, 3.011]], "In": [[1.47, 9.04, 5.915], [7.786, 7.734, 1.375], [8.669, 9.333, 6.89], [8.104, 6.359, 7.927], [2.256, 6.408, 3.757], [2.496, 3.798, 5.496], [5.305, 6.404, 9.715], [7.349, 9.638, 9.928], [3.254, 3.145, 9.098], [3.881, 0.221, 10.358], [3.135, 0.387, 5.151], [9.151, 1.856, 9.049], [0.751, 0.013, 8.722], [6.402, 2.056, 0.53], [5.809, 1.154, 7.633], [5.479, 2.151, 4.089], [10.385, 9.119, 3.495], [9.046, 2.054, 2.57], [5.52, 5.434, 6.063], [4.653, 8.063, 1.332], [2.53, 6.19, 7.996], [0.754, 2.311, 0.183], [4.968, 8.914, 7.539], [5.332, 5.121, 2.828], [10.662, 1.088, 5.932], [8.176, 3.34, 5.52]], "O": [[0.761, 7.689, 4.516], [6.279, 4.072, 4.53], [9.723, 0.226, 7.769], [8.245, 2.906, 0.778], [10.164, 5.761, 7.93], [0.109, 2.714, 2.158], [4.344, 6.066, 0.934], [0.519, 8.712, 1.666], [7.128, 1.962, 9.202], [7.141, 5.259, 9.655], [3.272, 9.431, 0.512], [6.225, 7.998, 10.706], [1.078, 7.544, 7.299], [10.233, 9.85, 5.486], [9.813, 2.868, 7.037], [7.156, 9.463, 5.335], [6.848, 10.07, 7.984], [4.31, 10.784, 8.329], [7.146, 1.151, 2.876], [1.341, 6.606, 10.145], [8.872, 7.652, 3.232], [3.43, 4.676, 3.628], [10.387, 0.769, 10.418], [6.0, 7.006, 7.624], [9.09, 1.569, 4.669], [3.777, 5.151, 9.279], [1.761, 3.986, 7.669], [0.587, 9.196, 9.755], [1.18, 5.671, 2.092], [9.323, 6.278, 0.833], [1.56, 0.086, 6.757], [10.407, 3.402, 9.707], [6.186, 8.71, 2.569], [3.728, 9.244, 5.835], [3.881, 2.246, 5.475], [2.13, 1.314, 9.558], [4.725, 0.12, 3.731], [5.202, 3.024, 2.127], [9.181, 4.092, 3.734], [2.238, 1.113, 1.609], [3.388, 8.07, 3.047], [4.921, 3.057, 7.824], [7.058, 5.734, 1.877], [5.943, 10.874, 0.297], [6.743, 1.615, 5.854], [7.33, 4.61, 6.967], [3.466, 5.66, 6.188], [8.561, 9.516, 0.635], [8.815, 8.22, 8.757], [1.221, 2.046, 4.673], [1.672, 10.379, 3.908], [2.321, 3.635, 0.153], [8.825, 7.233, 6.083], [4.527, 2.188, 10.566], [0.856, 5.049, 4.982], [10.284, 0.178, 2.526], [3.728, 7.855, 8.892], [5.751, 6.826, 4.493]], "Zn": [[6.041, 10.585, 2.279], [2.279, 8.351, 10.101], [7.631, 0.247, 4.692], [10.684, 6.478, 5.929], [2.254, 9.546, 2.237], [3.465, 2.664, 1.415], [4.902, 8.678, 4.288], [7.509, 7.65, 4.643], [6.494, 3.784, 8.602], [0.262, 4.295, 3.272], [8.787, 5.694, 2.878], [10.726, 7.515, 8.937], [2.498, 5.486, 0.491], [0.204, 6.906, 0.942], [10.423, 10.028, 0.572], [8.21, 4.785, 0.332]]}}, "run_times": ["r²SCAN response to a field in our DFT code, 4 runs (97 to 102 atoms): 27 to 34 s each on one H100."]}